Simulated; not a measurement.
{"property": "XPS core-level shifts at a defect", "host": "wurtzite AlN", "formula": "AlN", "space_group": "P6_3mc", "defect": "Ca on a site of Al next to S on a site of N", "symbol": "Ca_Al–S_N(0)", "charge": 0, "series": ["Core-level shifts of Ca in wurtzite AlN", "Core-level shifts of S in wurtzite AlN", "Core-level shifts of the host's atoms around a guest on a site of Al next to S on a site of N in wurtzite AlN"], "method": "Every value is calculated by DFT, and not measured, in the plane-wave PAW program VASP 6.6.1. The cell has 160 sites, on a lattice from r²SCAN in our DFT code, with one mean-value k-point, a cutoff of 410 eV and the PAW files Al_GW, Ca_sv, N and S_GW. The start is the lowest state of this charge in an earlier search of many sites, shapes and spins, in r²SCAN and HSE06. Its relaxation is in the meta-GGA r²SCAN, as a closed shell. That state's bonds, charges and core levels are used to choose at most three atoms, within 5.5 Å of the defect. On that structure, r²SCAN, the screened hybrid HSE06 and the GGA PBEsol give each one's binding energy as the difference of two total energies (ΔSCF), without and with a whole core hole. Its electron leaves the cell, the valence electrons relax, and the atoms and the other core electrons are held. The hole has no spin, and there is no spin–orbit coupling. Such an energy holds a constant of the PAW file, so only its shift is given, from a reference in the same supercell. Our own code aligns each cell with the perfect one by its far atoms' core levels, and takes out the potential of a charged defect's images, as Kumagai and Oba's point charges (Phys. Rev. B 89, 195205) in the crystal's calculated static permittivity. Bader charges are from critic2, with the smooth valence density summed in the whole density's basins, so they can differ from all-electron ones. The warm-ups start from neutral atoms' density, which in a charged cell draws a harmless warning from VASP's mixer (BRMIX).", "definitions": "A positive shift is to a higher binding energy. It's that between two peaks of one sample, with one Fermi level, in the limit of few defects. A defect that moves the Fermi level also moves all the peaks together, which isn't counted. A charged defect's own potential is counted, with no screening by free carriers or by a nearby defect of the other sign. The initial-state part is from the Kohn–Sham core level in the ground state, and the screening part is the rest, which is negative where the electrons screen the hole better than at the reference. The final state is the one that an SCF with a closed shell reached, and there are no satellites, widths or intensities. Few atoms lie beside a dilute defect, so a shift doesn't show that its peak could be seen. A small v is a vacancy.", "lab_check": "This method missed its lab check, whose mark was a mean miss of 25%. On 36 shifts of a host's atom with one or two known bonds changed, r²SCAN's mean miss was 0.63 eV, or 56% of the measured shifts' mean size (59% in HSE06 and 52% in PBEsol). Of the 34 that were measured at 0.3 eV or more, it gave 33 the right sign and 1 almost no shift, but it gave the smaller shift of Si–H in silicon the wrong sign. All are lines of O, C, Si, Ge or As, so no metal's line was checked, and none was measured at a lone defect in a bulk crystal. They are of the same bond at a surface, at an interface or in a film, where its strain, screening and charge differ. Our shift was too large in 13 of the 14 where our defect was charged (mostly O–H), and too small in 15 of the 22 where it was neutral. On 6 shifts between two forms of a guest, mostly in heavily doped or implanted samples, r²SCAN's mean miss was 2.55 eV (89%), with every sign right. Most of that miss is from two shifts in SiO₂ between forms of opposite charge, which it made about 2.5 times too large.", "known_error": "In our tests in r²SCAN, a cell about twice as large moved 35 shifts at 16 charged defects by a mean 0.02 eV (1.5% of their mean size) and at most 0.08, and 12 shifts at 6 neutral ones by a mean 0.04 eV (6%) and at most 0.15, at a deep defect in silicon. A cutoff of 600 eV with harder PAW files for the light elements moved 20 shifts by a mean 0.01 eV (0.7%). Like atoms' core levels in the perfect cells differ by up to 0.04 eV, and mostly by under 0.01, so a shift of under 0.1 eV means little. Searching 61 defects again, with three times the random moves, found a lower state at 7 of their 183 stable charges (4%).", "notes": ["In our tests on a few gas molecules, the frozen core of this PAW file for S made S 2p shifts about 6% larger than all-electron ΔSCF's in PySCF.", "In our tests on a few gas molecules, the frozen core of this PAW file for Al put two Al 2p shifts a mean 0.15 eV (12%) off all-electron ΔSCF's in PySCF."], "lines": [{"line": "Ca 2p", "atom": "Ca1", "which": "the defect's own Ca", "neighbours_in_r²SCAN": "4 N at 2.17 to 2.52 Å and 1 S at 2.47 Å", "Bader_charge_in_r²SCAN_e": 1.36, "against": "the line of Ca_Al(-1) in the same crystal", "shift_eV": {"r²SCAN": 0.24, "HSE06": 0.25, "PBEsol": 0.24}, "agreement_between_methods": "The three methods agree on the sign. They span 0.01 eV, or 4% of their mean size.", "parts_in_r²SCAN_eV": {"initial_state": 0.33, "screening": -0.09}, "alignment_and_images_included_in_r²SCAN_eV": 0.48, "reference_sites_in_r²SCAN": [{"neighbours": "4 N at 2.19 to 2.25 Å", "Bader_charge_e": 1.39}]}, {"line": "S 2p", "atom": "S2", "which": "the defect's own S", "neighbours_in_r²SCAN": "3 Al at 2.18 Å and 1 Ca at 2.47 Å", "Bader_charge_in_r²SCAN_e": -1.62, "against": "the line of S_N(+1) in the same crystal", "shift_eV": {"r²SCAN": -0.77, "HSE06": -0.77, "PBEsol": -0.73}, "agreement_between_methods": "The three methods agree on the sign. They span 0.04 eV, or 5% of their mean size.", "parts_in_r²SCAN_eV": {"initial_state": -0.79, "screening": 0.02}, "alignment_and_images_included_in_r²SCAN_eV": -0.39, "reference_sites_in_r²SCAN": [{"neighbours": "4 Al at 2.21 to 2.26 Å", "Bader_charge_e": -1.68}]}, {"line": "Al 2p", "atom": "Al8", "which": "the Al whose bonds the defect changes most, or one of several such, which is on or near a site of its own, 2.2 Å from the nearest part of the defect", "neighbours_in_r²SCAN": "3 N at 1.85 to 1.87 Å and 1 S at 2.18 Å", "Bader_charge_in_r²SCAN_e": 2.38, "against": "the line of Al in the perfect crystal", "shift_eV": {"r²SCAN": 0.27, "HSE06": 0.28, "PBEsol": 0.25}, "agreement_between_methods": "The three methods agree on the sign. They span 0.03 eV, or 11% of their mean size.", "parts_in_r²SCAN_eV": {"initial_state": 0.36, "screening": -0.09}, "alignment_and_images_included_in_r²SCAN_eV": 0.09, "reference_sites_in_r²SCAN": [{"neighbours": "4 N at 1.89 to 1.90 Å", "Bader_charge_e": 2.4}]}], "structure_in_r²SCAN": {"shape": "One Ca lies 0.47 Å from a 4-fold site of Al, with 4 N at 2.17 to 2.52 Å and 1 S at 2.47 Å. One S lies on a 4-fold site of N, with 3 Al at 2.18 Å and 1 Ca at 2.47 Å. Those two atoms are 2.47 Å apart.", "largest_force_eV_per_Å": 0.03, "triplet_above_the_closed_shell_at_this_structure_and_k_point_eV": 5.03, "nearest_and_most_shifted_atoms": {"columns": "atom, x, y and z (Å from the defect's middle), Bader charge (e), and initial-state shift (eV; Al 2p, Ca 2p, N 1s and S 2p) from its own site in the perfect crystal, or for one of the defect's own atoms from its reference", "rows": ["Ca1 0.001 -0.002 -1.234 +1.36 +0.33", "S2 0.000 0.002 1.234 -1.62 -0.79", "N3 -1.858 1.090 -1.482 -2.30 -1.09", "N4 1.861 1.088 -1.481 -2.30 -1.09", "N5 0.002 -2.162 -1.485 -2.30 -1.08", "Al6 1.810 1.057 1.830 +2.38 +0.35", "Al7 -1.809 1.060 1.832 +2.38 +0.34", "Al8 0.001 -2.096 1.832 +2.38 +0.36", "N9 0.001 0.005 -3.751 -2.38 +0.47", "Al10 0.003 -1.909 -3.314 +2.39 -0.16", "Al11 -1.651 0.965 -3.312 +2.39 -0.16", "Al12 1.653 0.964 -3.311 +2.39 -0.17", "Al13 0.000 0.005 4.186 +2.40 +0.43", "N14 1.595 0.930 3.680 -2.39 +0.15", "N15 -1.594 0.934 3.682 -2.39 +0.15", "N16 0.001 -1.842 3.683 -2.39 +0.16"]}, "references": {"Ca_Al(-1)": "One Ca lies on a 4-fold site of Al, with 4 N at 2.19 to 2.25 Å.", "S_N(+1)": "One S lies on a 4-fold site of N, with 4 Al at 2.21 to 2.26 Å."}, "primitive_cell_Å": ["3.1071 0.0000 0.0000", "-1.5536 2.6908 0.0000", "0.0000 0.0000 4.9789"], "supercell_matrix": [[-4, 0, 0], [1, -2, 2], [2, 5, 0]], "nearest_image_Å": 12.4}, "run_times": ["r²SCAN relaxation in VASP, with core levels and a triplet's single point, 3 runs (160 atoms): 326 to 839 s each on 16 vCPUs (AMD EPYC, Intel Xeon).", "r²SCAN relaxation of the perfect cell in VASP, with core levels (160 atoms): 205 s on 16 vCPUs (AMD EPYC).", "r²SCAN single point in VASP, and its Bader charges in critic2, 4 runs (160 atoms): 173 to 542 s each on 16 vCPUs (AMD EPYC).", "r²SCAN single points without a core hole and with each, in VASP, from a semilocal warm-up, 5 runs (160 atoms): 252 to 942 s each on 16 vCPUs (AMD EPYC).", "HSE06 single point without a core hole, in VASP, from a semilocal warm-up, 4 runs (160 atoms): 453 to 669 s each on 16 vCPUs (AMD EPYC, Intel Xeon).", "HSE06 single point with a core hole, in VASP, from a semilocal warm-up, 7 runs (160 atoms): 383 to 752 s each on 16 vCPUs (AMD EPYC, Intel Xeon).", "PBEsol single points without a core hole and with each, in VASP, from a semilocal warm-up, 5 runs (160 atoms): 89 to 293 s each on 16 vCPUs (AMD EPYC, Intel Xeon).", "PBEsol single point without a core hole, in VASP, from a semilocal warm-up (160 atoms): 59 s on 16 vCPUs (Intel Xeon)."]}